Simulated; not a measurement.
{"formula": "Na2LiGaAs2", "space_group": "Cmce", "property": "surface energy and band edges", "of": {"face": "(1 3 0)", "termination": "Na, with As at 0.92 Å, Na at 1.11 Å, LiGa at 1.77 Å, As at 2.01 Å, Na at 2.17 Å and As at 2.61 Å beneath it as cut"}, "method": {"name": "r²SCAN on a slab, with HSE06 for the band edges that are marked so", "program": "dft", "known_error": "In our tests on ten faces, ionisation energies were on average 0.4 eV off in HSE06 and 0.8 in r²SCAN, and up to 1.1 and 1.7 too low (MgO), and seven faces' affinities 0.3 and 0.4 eV off on average, and up to 0.9 and 1.2; the surface energy is untested."}, "notes": ["The band edges are the crystal's own, and leave out the face's states in the gap.", "The cut isn't flat, but goes round some atoms.", "The cut breaks 12.3 Na–As (3.01 to 3.17 Å), 1.8 Ga–As (2.52 Å) and 1.8 Li–As (2.65 Å) bonds per nm², for the two new faces together.", "The slab is bare and stoichiometric. A learned potential (PET-OMat) chose its cut and starting positions, from which r²SCAN relaxed it, with its middle held. A reconstruction may have been missed.", "The remaining notes are on the crystal's structure and ground state.", "The gap in r²SCAN is typically 20 to 30% too narrow, by our tests."], "values": {"surface_energy_J_per_m2": 0.45, "ionisation_energy_eV": 3.18, "electron_affinity_eV": 1.86, "ionisation_energy_hse06_eV": 3.37, "electron_affinity_hse06_eV": 1.86, "gap_at_face_eV": 1.16, "empty_surface_states_below_conduction_bottom_eV": 0.17, "tensile_surface_stress_averaged_over_directions_N_per_m": 0.3, "outer_atoms_move_out_from_slab_middle_A": {"Na": -0.16}}, "structure": {"cell": {"a": 12.007, "b": 13.967, "c": 5.879}, "sites": [["Na", "8e", 0.25, 0.1774, 0.25], ["Na", "8f", 0, 0.1758, 0.7204], ["Li", "8d", 0.3805, 0, 0], ["Ga", "8d", 0.1317, 0, 0], ["As", "8e", 0.25, 0.3931, 0.25], ["As", "8f", 0, 0.1065, 0.2176]], "relaxed_in": "r²SCAN", "starting_structure": "a measured one from the Crystallography Open Database", "slab": {"atoms": 120, "thickness_A": 21.7, "surface_cell": {"a": 5.88, "b": 19.32, "gamma": 90.0}}}, "ground_state": {"method": "r²SCAN", "program": "dft", "energy_above_hull_meV_per_atom": 0, "magnetic_order": "none"}, "notes_on_the_results": {"notes": ["Another cut of this face gives 0.45 J/m²."]}, "run_times": {"this_property": ["The learned potential PET-OMat, first guess at the structure, which DFT may not use (24 atoms): 12 s on 4 vCPUs (AMD EPYC).", "The learned potential PET-OMat, screening and relaxations of candidate slabs, 3 runs (at most 128 atoms): from 62 s (1 face) to 5.0 min (13 faces) on 16 vCPUs (AMD EPYC), summing to 7.5 min.", "r²SCAN relaxation in a fixed cell, 10 runs (cell with vacuum): from 15 s (48 atoms, 6 k-points, 4 steps) to 2.7 min (120 atoms, 3 k-points, 5 steps) on 16 vCPUs (Intel Xeon), summing to 9.4 min.", "r²SCAN single point, 14 runs (cell with vacuum): from 25 s (48 atoms, 6 k-points) to 3.1 min (120 atoms, 8 k-points) on 16 vCPUs (Intel Xeon), summing to 18 min.", "r²SCAN single point, 4 runs: from 33 s (24 atoms, 32 k-points) to 55 s (48 atoms, 3 k-points, cell with vacuum) on 4 vCPUs (Intel Xeon), summing to 2.9 min.", "r²SCAN single point with band energies, 5 runs (cell with vacuum): from 1.9 min (72 atoms, 8 k-points, bands at 18 k-points) to 12 min (120 atoms, 8 k-points, bands at 13 k-points) on 16 vCPUs (Intel Xeon), summing to 27 min.", "r²SCAN single point with band energies, 2 runs (24 atoms, bands at 1 k-point): 25 s (16 k-points) and 33 s (45 k-points) on 4 vCPUs (Intel Xeon).", "HSE06 single point with band energies (24 atoms, 45 k-points, bands at 2 k-points): 58 s on 32 vCPUs (Intel Xeon).", "HSE06 single point, 5 runs (cell with vacuum): from 2.2 min (48 atoms, 3 k-points) to 7.9 min (72 atoms, 3 k-points) on 16 vCPUs (Intel Xeon), summing to 23 min.", "Together these used 23 vCPU-hours.", "These runs were for 5 cuts of its faces together."]}}